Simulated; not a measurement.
{"formula": "Ti4RuBi2", "space_group": "I4/mcm", "property": "magnetic ordering temperature, exchange couplings and magnons", "method": {"name": "r²SCAN linear response, with a classical Monte Carlo", "program": "The DFT code and UppASD 6.0.2"}, "notes": ["The spins are turned slightly, with all the electrons free to relax, and the energy is mapped on E = −Σ J e·e over pairs of unit vectors, so a positive J favours parallel spins.", "The Curie–Weiss temperature is much rougher than an ordering temperature, and can have the wrong sign where couplings compete.", "A coupling's neighbours are the number of such pairs that an atom of its first site has, on average.", "The values leave out spin–orbit coupling.", "The remaining notes are on the crystal's structure and ground state.", "r²SCAN can give a metal moments that are too large, or that the real one lacks, and can choose the wrong order."], "caution": "Some of these results are doubtful; see the notes after them.", "values": {"curie_temperature_K": 109, "mean_field_temperature_K": 139, "curie_weiss_temperature_K": 139, "model_keeps_the_order": true, "magnon_bandwidth_meV": 281, "mean_spins_with_what_they_induce_μB": {"Ti": 0.5}, "chief_couplings": [{"pair": "Ti–Ti", "distance_Å": 3.12, "neighbours": 4, "J_meV": 6.09}, {"pair": "Ti–Ti", "distance_Å": 3.2, "neighbours": 2, "J_meV": -4.97}, {"pair": "Ti–Ti", "distance_Å": 3.28, "neighbours": 1, "J_meV": 4.41}, {"pair": "Ti–Ti", "distance_Å": 4.92, "neighbours": 2, "J_meV": 1.22}, {"pair": "Ti–Ti", "distance_Å": 4.92, "neighbours": 2, "J_meV": 0.54}, {"pair": "Ti–Ti", "distance_Å": 5.34, "neighbours": 4, "J_meV": 1.07}, {"pair": "Ti–Ti", "distance_Å": 6.09, "neighbours": 4, "J_meV": 1.12}]}, "structure": {"cell": {"a": 10.552, "c": 5.176}, "sites": [["Ti", "16k", 0.0823, 0.1983, 0], ["Ru", "4a", 0, 0, 0.25], ["Bi", "8h", 0.1418, 0.6418, 0]], "relaxed_in": "r²SCAN", "starting_structure": "a calculated one from the Open Quantum Materials Database"}, "ground_state": {"method": "r²SCAN", "program": "dft", "energy_above_hull_meV_per_atom": 84, "magnetic_order": "ferromagnetic", "kind_of_order_is_decided_in_this_method": false}, "notes_on_the_results": {"notes": ["In this calculation it is a metal.", "All of one atom's couplings add up to: Ti +36.0 meV. The model fades them out between 12 and 24 Å, and each sum is of the faded ones, though the chief couplings are given whole.", "In the model this order is stable against every small turn, so no spiral, canting or other order lies lower.", "Moments this small change their size as they turn, which the model leaves out, so the temperatures may be wrong by a factor of two or more. Couplings that oppose this order cancel 33% of those that favour it. The Monte Carlo's figure is sensitive to errors in that share.", "The magnons are from linear spin-wave theory without anisotropy, and the stiffness D of ħω = Dq² is 540 meV Å². That is an exchange stiffness A of 3.0 pJ/m. But the long waves depend too much on distant couplings for that to be given as a value. The higher magnons would be broadened by the electrons' spin flips. The model holds these small moments at a fixed size, so its magnons may be far off.", "The response is on a k-mesh of 360 points, with a smearing of 0.1 eV.", "A metal's distant couplings converge slowly. In our test on 142 metals of up to 16 atoms, by the force theorem, a k-mesh 1.5 times as fine, with the couplings faded out by 36 Å, changed the mean-field temperature by a median 1%. It changed those stiffnesses and magnon speeds that we would give as values by a median 3%, and one in ten by over 14%, and it reversed the order's stability against small turns in 9 of the metals.", "The remaining notes are on the crystal's structure and ground state.", "The magnetic order is undecided, since the lowest states are too close to rank with confidence."]}, "run_times": {"this_property": ["r²SCAN single point (14 atoms, 48 k-points, spin-polarised, light settings): 27 s on 4 vCPUs (Intel Xeon).", "r²SCAN single point with exchange couplings (14 atoms, 360 k-points, spin-polarised): 18 min on 16 vCPUs (Intel Xeon).", "UppASD, classical Heisenberg Monte Carlo temperature scan with the model's ground state and spin waves (8 spins and 6,464 couplings per cell, supercells of some thousands of spins): 4.8 min on 4 vCPUs (AMD EPYC).", "Together these used 5.2 vCPU-hours."]}}